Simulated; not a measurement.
{"formula": "Pd8SiBi2", "space_group": "C2/m", "property": "electric field gradients and quadrupole couplings", "method": {"name": "r²SCAN", "program": "our DFT code", "known_error": "In our tests on 74 crystals, 83 quadrupole couplings of various elements lay typically 10% from the measured ones, and within 25% four times in five, though small ones can be far off."}, "notes": ["The gradients are for atoms at rest. Vzz is the tensor's principal value of largest size. A coupling is the size of eQVzz/h, for the isotope's tabulated quadrupole moment Q (Stone, IAEA, INDC(NDS)-0833, 2021, and for Bi arXiv:2503.19488). A site's number counts its element's sites in the structure's order. The gradients are calculated with harder PAW data than usual, which can change the gradients at elements other than Bi by about a tenth.", "Spin–orbit coupling is left out, which can move the gradients at and beside Bi. In our tests it moved some heavy elements' by next to nothing, and Bi's in Bi₂Se₃ by over half."], "caution": "Some of these results are doubtful; see the notes after them.", "structure": {"cell": {"a": 14.871, "b": 4.517, "c": 5.976, "beta": 112.26}, "sites": [["Pd", "4i", 0.1159, 0, 0.3913], ["Pd", "4i", 0.1371, 0, 0.9013], ["Pd", "4i", 0.3109, 0, 0.7859], ["Pd", "4i", 0.493, 0, 0.2217], ["Si", "2a", 0, 0, 0], ["Bi", "4i", 0.3219, 0, 0.3216]], "relaxed_in": "r²SCAN", "starting_structure": "a calculated one from the Alexandria database"}, "values": {"sites": {"Pd1": {"Vzz_1e21_V_per_m2": 3.8, "asymmetry": 0.04, "isotope": "105Pd", "quadrupole_coupling_size_MHz": 60.6, "highest_NQR_line_MHz": 18.2}, "Pd2": {"Vzz_1e21_V_per_m2": 3.32, "asymmetry": 0.16, "isotope": "105Pd", "quadrupole_coupling_size_MHz": 52.9, "highest_NQR_line_MHz": 15.8}, "Pd3": {"Vzz_1e21_V_per_m2": 2.19, "asymmetry": 0.08, "isotope": "105Pd", "quadrupole_coupling_size_MHz": 35.0, "highest_NQR_line_MHz": 10.5}, "Pd4": {"Vzz_1e21_V_per_m2": 2.65, "asymmetry": 0.17, "isotope": "105Pd", "quadrupole_coupling_size_MHz": 42.2, "highest_NQR_line_MHz": 12.6}, "Si": {"Vzz_1e21_V_per_m2": 4.1, "asymmetry": 0.14}, "Bi": {"Vzz_1e21_V_per_m2": -22.1, "asymmetry": 0.4, "Vzz_axis": "along b", "isotope": "209Bi", "quadrupole_coupling_size_MHz": 226, "highest_NQR_line_MHz": 37.1}}}, "ground_state": {"method": "r²SCAN", "program": "our DFT code", "energy_above_hull_meV_per_atom": 54, "magnetic_order": "none"}, "notes_on_the_results": {"notes": ["By Löwdin's projections, Bi's p orbital along the axis of Vzz holds 1.12 electrons, and the two across it 1.05 each on average. These counts move charge from anions to cations, so they compare only between sites with like neighbours, and to about 0.03 electron. In our tests an imbalance of under 0.2 electron followed the gradient poorly.", "The gradient at Pd1, Pd2, Pd3 and Pd4 is what is left of large parts that cancel. In our repeats of gradients over 0.3 × 10²¹ V/m² that passed our other checks, our DFT code's and VASP's sizes differed by over a quarter at 3 of 36 sites of Pd and 12 of 55 of Pt.", "At Pd1, Pd2, Pd3, Pd4 and Si, a coarser mesh of k-points may change the gradient by up to a quarter, or by 0.04 × 10²¹ V/m² where it is small."]}, "run_times": {"this_property": ["Our DFT code, r²SCAN single point with electric field gradients, 2 runs (11 atoms, 800 eV cutoff): 29 s (480 k-points) and 48 s (1,125 k-points) on 16 vCPUs (AMD EPYC).", "Our DFT code, r²SCAN single point (11 atoms, 480 k-points): 18 s on 16 vCPUs (AMD EPYC).", "Together these used 25 vCPU-minutes."]}}